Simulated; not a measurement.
{"formula": "MnBe2", "space_group": "P6_3/mmc", "property": "surface energy and work function", "of": {"face": "(1 0 -1 1)", "termination": "half a plane of Be, with 2 Be at 0.27 Å beneath it as cut"}, "method": {"name": "r²SCAN on a slab", "program": "dft", "known_error": "In our r²SCAN tests on four faces of Fe and Ni, work functions were 0.25 to 1.0 eV too low, and Fe's mean surface energy matched measurement; other magnets' are untested."}, "notes": ["The slab was started in the crystal's magnetic order, and no other was tried at the face.", "The surface stress is rough: in our test on one face of a metal, it went from 0.8 to 1.9 N/m with the mesh and the thickness.", "The moments are sizes, for each element's outermost atoms, however deep those lie. Each is within a sphere whose radius is about 0.4 of its atom's shortest bond, so a change in that bond at the face changes the value by that alone.", "The cut leaves half of one plane on each side, and a face that ends in a whole plane can have very different values.", "The slab is bare and stoichiometric. A learned potential (PET-OMat) chose its cut and starting positions, from which r²SCAN relaxed it. A reconstruction may have been missed, and no other thickness was tried.", "The remaining notes are on the crystal's structure and ground state.", "r²SCAN can give a metal moments that are too large, or that the real one lacks, and can choose the wrong order.", "r²SCAN's large moments on Mn made several metals' volumes over 5% too large in our tests."], "caution": "The crystal's structure or ground state is in some doubt; see the notes after the results.", "structure": {"cell": {"a": 4.31, "c": 6.971}, "sites": [["Mn", "4f", "1/3", "2/3", 0.063], ["Be", "2a", 0, 0, 0], ["Be", "6h", 0.8316, 0.6632, 0.25]], "relaxed_in": "r²SCAN", "starting_structure": "a calculated one from the Materials Project", "slab": {"atoms": 96, "thickness_A": 13.1, "surface_cell": {"a": 8.17, "b": 8.66, "gamma": 75.1}}}, "values": {"surface_energy_J_per_m2": 2.82, "work_function_eV": 4.55, "tensile_surface_stress_averaged_over_directions_N_per_m": 0.6, "outer_atoms_move_out_from_slab_middle_A": {"Be": -0.2}, "moment_within_spheres_of_topmost_atoms_μB": {"Mn": 3.81}, "their_moment_within_spheres_in_the_crystal_μB": {"Mn": 3.08}}, "ground_state": {"method": "r²SCAN", "program": "dft", "energy_above_hull_meV_per_atom": 0, "magnetic_order": "antiferromagnetic"}, "notes_on_the_results": {"notes": ["The cut breaks 55.5 Mn–Be (2.50 to 2.54 Å), 20.5 Be–Be (2.10 to 2.15 Å) and 8.8 Mn–Mn (2.62 to 2.69 Å) bonds per nm², for the two new faces together.", "Another cut of this face gives 2.78 J/m², as the mean of its two sides.", "Another cut of this face gives 2.75 J/m², as the mean of its two sides.", "The remaining notes are on the crystal's structure and ground state.", "In its magnetic order, a distortion strains the crystal by up to 1.0% and shifts atoms by up to 0.01 Å, which is averaged out in the structure that is given."]}, "run_times": {"this_property": ["The learned potential PET-OMat, first guess at the structure, which DFT may not use (24 atoms): 8 s on 4 vCPUs (AMD EPYC).", "The learned potential PET-OMat, screening and relaxations of candidate slabs, 4 runs: from 54 s (at most 96 atoms, 1 face) to 3.0 min (at most 96 atoms, 7 faces) on 16 vCPUs, summing to 8.0 min.", "r²SCAN relaxation in a fixed cell, 7 runs (spin-polarised, cell with vacuum, 5 steps): from 61 s (48 atoms, 45 k-points) to 4.7 min (96 atoms, 25 k-points) on 16 vCPUs (AMD EPYC), summing to 19 min.", "r²SCAN single point, 11 runs (spin-polarised): from 27 s (24 atoms, 936 k-points) to 5.3 min (96 atoms, 49 k-points, cell with vacuum) on 16 vCPUs (AMD EPYC), summing to 25 min.", "Together these used 14 vCPU-hours.", "These runs were for 7 cuts of its faces together."]}}